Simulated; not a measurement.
{"series": "Capture at the (+2/+1) level of W on a group-IV site, in several hosts", "what_changes": "the host", "about": "These values are gathered from the members' own records, and the series may have further members that aren't given here. A pair of members is compared in the methods that have both. The methods disagree on it if two put it in opposite orders, each by more than any stated margin, and it's otherwise too close to tell if one is within that margin. Signs are counted likewise. A percentage is null where the mean size is within the margin. Agreement between methods doesn't show that they're right.", "quantities": [{"quantity": "the level above the valence band, in eV", "methods_and_checks": ["DFT, in supercells of 120 to 224 sites, with the screened hybrid HSE06, r²SCAN with 1/ε∞ of exact exchange (DD-r²SCAN), the middle-range hybrid HISS and plain r²SCAN. Each has its own band edges and its own curves, along the line between the two charges' minima. A small v is a vacancy. HSE06's levels passed their lab check, missing 55 measured ones, mostly in Si, Ge and GaN, by 0.13 eV on average (10% of the gap), while HISS's and r²SCAN's failed it. HSE06's differences within a host missed by 0.14 eV, nearly their own mean size, its only three in oxides were about 0.4 eV too shallow, and no gate oxide or silicon nitride was checked."], "members": [{"member": "W_Si in 3C-SiC", "HSE06": 1.1, "DD-r²SCAN": 1.21, "HISS": 1.24, "r²SCAN": 0.82}, {"member": "W_Si in 4H-SiC", "note": "It lies on the quasi-cubic site of Si.", "HSE06": 1.03, "DD-r²SCAN": 1.13, "HISS": 1.16, "r²SCAN": 0.76}, {"member": "W_C in diamond", "note": "Its own record has further notes. It's outside the gap in r²SCAN.", "HSE06": 0.42, "HISS": 0.59, "r²SCAN": -0.02}]}, {"quantity": "the mean of the two charges' relaxation energies, in eV", "methods_and_checks": ["DFT, in supercells of 120 to 224 sites, with the screened hybrid HSE06, r²SCAN with 1/ε∞ of exact exchange (DD-r²SCAN), the middle-range hybrid HISS and plain r²SCAN. Each has its own band edges and its own curves, along the line between the two charges' minima. A small v is a vacancy. These missed their lab check: 20 in HSE06, mostly in GaN, were too large by 0.17 eV on average (53% of their mean), as an offset and not a factor, though changes within a host were good to 28%."], "members": [{"member": "W_Si in 3C-SiC", "HISS": 0.37, "r²SCAN": 0.3}, {"member": "W_Si in 4H-SiC", "note": "It lies on the quasi-cubic site of Si.", "HISS": 0.37, "r²SCAN": 0.31}, {"member": "W_C in diamond", "note": "Its own record has further notes.", "HSE06": 0.89, "DD-r²SCAN": 0.89, "r²SCAN": 0.84}]}, {"quantity": "the classical barrier to capturing an electron, in eV, where the level is in the gap and the curves give one under 2.5", "methods_and_checks": ["DFT, in supercells of 120 to 224 sites, with the screened hybrid HSE06, r²SCAN with 1/ε∞ of exact exchange (DD-r²SCAN), the middle-range hybrid HISS and plain r²SCAN. Each has its own band edges and its own curves, along the line between the two charges' minima. A small v is a vacancy. These missed their lab check: half of 16 in HSE06 were 0.12 to 2.3 eV where the measured activation energy is under 0.09, so a high one doesn't show that the real capture is slow."], "members": [{"member": "W_Si in 3C-SiC", "note": "HSE06's, DD-r²SCAN's, HISS's and r²SCAN's rest on an extended curve."}, {"member": "W_Si in 4H-SiC", "note": "It lies on the quasi-cubic site of Si. HSE06's is over 2.5. r²SCAN's rests on an extended curve."}, {"member": "W_C in diamond", "note": "Its own record has further notes. HSE06's is not found, as the level stops moving."}]}, {"quantity": "the classical barrier to capturing a hole, in eV, where the level is in the gap and the curves give one under 2.5", "methods_and_checks": ["DFT, in supercells of 120 to 224 sites, with the screened hybrid HSE06, r²SCAN with 1/ε∞ of exact exchange (DD-r²SCAN), the middle-range hybrid HISS and plain r²SCAN. Each has its own band edges and its own curves, along the line between the two charges' minima. A small v is a vacancy. These missed their lab check: half of 16 in HSE06 were 0.12 to 2.3 eV where the measured activation energy is under 0.09, so a high one doesn't show that the real capture is slow."], "members": [{"member": "W_Si in 3C-SiC"}, {"member": "W_Si in 4H-SiC", "note": "It lies on the quasi-cubic site of Si."}, {"member": "W_C in diamond", "note": "Its own record has further notes."}]}]}